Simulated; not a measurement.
{"material": "amorphous SiO₂/largely crystalline HfO₂ with an oxide layer of 75% P and 25% In", "family": "dipole layers between amorphous silica and largely crystalline hafnia", "design": {"dopant": "P", "codopant": "In", "share": 25}, "added_cations_1e14_per_cm2": {"In": 1.81, "P": 5.44}, "method": "Learned potentials made this structure. NEP89 quenched the two films, and PET-MAD relaxed them, and then, with every mass set to 25 u, melted the middle of the stack at 5000 K, held it at 3200 K for 4.5 ps, cooled it to 1400 K in 9 ps and then to 100 K, and relaxed it. r²SCAN at 500 eV (PAW, Γ point, dipole correction) then relaxed it for up to 12 steps, towards 0.12 eV/Å. Atoms tagged 0 stayed where the potentials put them, and those tagged 2 moved as one body. The undoped stacks' and crystalline oxides' values were calculated beforehand in the DFT code, with the same PAW files. A threshold shift is the vacuum step of a blank, which is the same stack with a layer of HfO₂, less this stack's. In trials with P alone, no chain of bonds joined the silica to the hafnia in 3 of 16 cells. The shift of such a cell is that of two separate faces with the oxide between them, and not of a bonded gate stack.", "check_against_measurements": "This method missed its check: for six elements, differences between mean shifts were 0.32 V off, where 0.25 was allowed and predicting no change gives 0.44. That supports a large change's direction, and not its size. The other quantities are unchecked. No measured shift was compared for In. No measured shift was compared for P.", "limits": "There is no silicon channel, gate metal or fixed charge, and the layer was put at the interface by hand. The potentials have no explicit long-range electrostatics. PET-MAD's energies favour large dipoles more than r²SCAN's do, so it probably exaggerates differences between layers. The slab's free faces can set its gap. The melt's height is fixed by an assumed volume for each oxide, which the added thickness mostly repeats.", "note": "This is one small glass. Its step scatters from glass to glass by 0.6 to 1.2 V, depending on the layer, so only the mean of many is a prediction. A state's shares are as the DFT code divides it among the atoms, and another division would give other shares.", "zero_of_the_shifts": "The blank only adds HfO₂ to HfO₂, which should shift nothing, yet its vacuum step lies 0.26 ± 0.05 V from that of the stack with no layer, for an unknown cause. So the zero of these shifts is unsure by about that much, and those from the blank were mostly more negative than the measured ones.", "threshold_shift_of_all_cells_V": {"mean": -0.354, "standard_error": 0.098, "cells": 124, "mean_from_the_stack_with_no_layer": -0.081}, "r2SCAN": {"vacuum_step_hafnia_less_silica_eV": -0.588, "slab_gap_eV": 3.391, "highest_filled_state_shares": {"O": 0.94, "Si": 0.0, "Hf": 0.05, "P": 0.0, "In": 0.0}, "lowest_empty_state_shares": {"O": 0.52, "Si": 0.02, "Hf": 0.04, "P": 0.05, "In": 0.37}, "threshold_shift_V": -0.363, "largest_force_left_eV_per_angstrom": 0.375, "dopants": {"In": {"effective_coordination_number": 5.13, "oxygen_bond_angstrom": 2.144, "share_of_its_oxygens_on_Si": 0.09, "share_of_its_oxygens_on_Hf": 0.36}, "P": {"effective_coordination_number": 3.92, "oxygen_bond_angstrom": 1.541, "share_of_its_oxygens_on_Si": 0.0, "share_of_its_oxygens_on_Hf": 0.65}}, "Si_O_Si_bridges": 48, "oxygens_on_one_Si": 0, "O_O_bonds": 0}, "structure_from_the_learned_potentials": {"cell_angstrom": [10.5, 10.5, 30.0], "elements": "O O O O Si O O Si O O O Si O O Si O O Si O O O O O O O O O O Si O Si O Si O O Si O Si O O O O Si O Si O O Si O O Si Si Si O O Si O O O O O Si Si O Si Si O Si Si Si O O O O O O O O O O Hf Hf Hf Hf Hf O Hf O O Hf Hf O O O O O O O O Hf O O O Hf Hf O Hf O O Hf Hf O Hf O O Hf O O O O O O Hf O O Hf Hf Hf O O Hf Hf Hf O Hf O O O O O O O O O O O O O P P In O P P O O O O O O O O O O P In O O O P", "tags": "01000010101100001000110010110110011101110110101010101000111111100011011021212121222121112212122222112212122111122221211112211211211122221111122111111111111111111111111111", "positions_angstrom": [[1.927, 1.31, 7.63], [8.37, 8.332, 12.109], [3.949, 4.829, 5.859], [0.362, 1.265, 5.509], [1.901, 1.433, 5.997], [4.692, 8.739, 5.375], [3.365, 5.95, 16.058], [2.369, 4.428, 5.989], [1.224, 1.432, 12.073], [0.579, 6.617, 7.433], [1.019, 6.53, 11.632], [5.571, 5.387, 11.604], [9.398, 4.539, 7.21], [5.057, 4.369, 8.06], [8.849, 8.543, 6.055], [2.846, 0.21, 5.483], [0.975, 9.183, 11.986], [0.757, 1.27, 8.747], [10.086, 7.746, 5.334], [2.122, 8.178, 5.854], [9.408, 0.287, 11.822], [9.099, 5.682, 11.797], [7.41, 8.107, 5.422], [7.438, 3.297, 8.435], [5.343, 2.641, 10.004], [5.612, 6.641, 6.669], [4.966, 7.861, 9.439], [2.569, 8.038, 10.265], [5.364, 5.053, 6.629], [0.557, 3.966, 11.853], [4.506, 2.733, 11.398], [6.166, 9.104, 7.493], [8.04, 3.655, 6.958], [2.978, 3.167, 11.127], [0.038, 5.167, 9.547], [8.919, 8.217, 9.219], [9.86, 1.13, 7.942], [0.481, 0.127, 11.463], [4.536, 1.216, 11.963], [0.845, 2.589, 9.681], [2.357, 2.89, 5.436], [8.31, 9.611, 9.79], [8.016, 6.846, 11.528], [6.804, 4.389, 6.148], [1.425, 2.788, 11.188], [1.598, 4.3, 7.445], [4.531, 9.012, 11.769], [5.981, 8.136, 6.185], [6.776, 10.458, 11.757], [1.528, 5.65, 5.234], [5.233, 10.408, 11.293], [9.491, 1.085, 6.355], [6.079, 3.8, 9.168], [8.904, 10.156, 5.903], [3.611, 9.394, 7.681], [0.962, 7.053, 5.916], [4.245, 6.315, 11.438], [10.43, 8.043, 9.794], [8.005, 7.052, 9.899], [0.834, 0.092, 9.856], [6.318, 5.0, 10.213], [8.193, 9.805, 11.408], [4.07, 7.783, 10.787], [8.875, 8.168, 7.629], [4.966, 9.235, 8.572], [0.256, 5.11, 7.948], [6.674, 6.348, 12.297], [0.04, 5.332, 11.171], [3.306, 9.262, 6.081], [1.102, 7.967, 10.908], [5.112, 10.43, 9.654], [8.444, 2.309, 6.135], [2.596, 6.569, 24.704], [2.798, 2.769, 20.85], [2.592, 1.32, 24.707], [8.1, 2.334, 18.836], [6.094, 9.01, 24.762], [9.528, 2.617, 20.94], [4.341, 1.36, 22.752], [2.32, 3.834, 17.161], [9.595, 5.198, 23.232], [4.344, 2.613, 24.336], [0.846, 7.862, 24.334], [9.454, 3.866, 19.38], [7.843, 7.862, 24.334], [2.335, 0.614, 18.026], [0.998, 6.859, 20.523], [9.848, 0.2, 20.714], [7.844, 1.362, 22.752], [0.845, 2.612, 24.335], [0.966, 1.806, 20.761], [2.595, 9.01, 24.766], [9.467, 7.932, 20.462], [0.846, 4.084, 22.946], [0.84, 1.361, 22.75], [2.595, 3.761, 24.764], [9.593, 6.566, 24.704], [7.842, 6.612, 22.749], [4.264, 2.947, 18.747], [3.7, 1.965, 17.001], [6.093, 6.569, 24.704], [9.595, 3.758, 24.757], [2.304, 8.1, 21.15], [2.597, 10.448, 23.237], [9.634, 9.438, 19.074], [6.094, 1.32, 24.707], [6.094, 5.198, 23.233], [7.139, 3.98, 16.624], [7.612, 4.818, 19.336], [8.13, 6.461, 20.546], [4.475, 1.57, 20.677], [7.844, 9.335, 22.946], [6.094, 10.449, 23.236], [9.595, 9.006, 24.758], [6.095, 3.76, 24.761], [7.832, 1.224, 20.583], [4.342, 6.61, 22.747], [6.188, 2.649, 20.456], [4.556, 0.126, 19.25], [1.917, 4.303, 14.759], [4.652, 5.539, 19.179], [4.344, 4.083, 22.947], [4.344, 7.86, 24.334], [7.664, 10.048, 19.24], [2.5, 0.294, 20.972], [7.845, 2.613, 24.335], [5.819, 9.233, 18.561], [6.385, 3.383, 18.546], [4.344, 9.333, 22.948], [10.383, 0.298, 17.622], [2.728, 4.374, 19.41], [2.914, 9.224, 19.695], [9.596, 10.448, 23.234], [0.848, 9.334, 22.948], [2.595, 5.198, 23.234], [7.844, 4.085, 22.945], [6.116, 0.256, 21.218], [1.965, 6.165, 18.811], [2.297, 5.316, 21.104], [1.084, 8.667, 18.972], [0.914, 3.295, 19.302], [9.595, 1.316, 24.707], [0.843, 6.609, 22.75], [9.69, 5.306, 21.039], [6.128, 6.023, 21.102], [8.598, 5.936, 16.38], [1.47, 1.413, 15.936], [4.16, 3.525, 15.686], [6.01, 0.684, 16.031], [9.671, 6.738, 17.271], [2.294, 7.483, 17.108], [9.096, 3.902, 14.873], [5.363, 6.663, 19.921], [8.53, 4.349, 16.22], [4.687, 7.988, 20.261], [6.599, 7.266, 19.083], [0.44, 6.686, 16.459], [9.767, 6.021, 18.636], [1.574, 9.4, 16.275], [3.905, 8.507, 17.945], [9.632, 3.771, 17.197], [4.478, 0.652, 15.674], [5.14, 3.964, 12.28], [7.008, 1.089, 15.052], [1.258, 0.204, 16.948], [0.442, 3.174, 15.597], [9.083, 8.112, 17.519], [5.811, 1.732, 17.27], [6.289, 9.819, 16.746], [2.984, 4.506, 15.861]]}, "structure_after_r2SCAN": {"cell_angstrom": [10.5, 10.5, 30.0], "elements": "O O O O Si O O Si O O O Si O O Si O O Si O O O O O O O O O O Si O Si O Si O O Si O Si O O O O Si O Si O O Si O O Si Si Si O O Si O O O O O Si Si O Si Si O Si Si Si O O O O O O O O O O Hf Hf Hf Hf Hf O Hf O O Hf Hf O O O O O O O O Hf O O O Hf Hf O Hf O O Hf Hf O Hf O O Hf O O O O O O Hf O O Hf Hf Hf O O Hf Hf Hf O Hf O O O O O O O O O O O O O P P In O P P O O O O O O O O O O P In O O O P", "tags": "01000010101100001000110010110110011101110110101010101000111111100011011021212121222121112212122222112212122111122221211112211211211122221111122111111111111111111111111111", "positions_angstrom": [[1.927, 1.31, 7.63], [8.371, 8.282, 12.114], [3.949, 4.829, 5.859], [0.362, 1.265, 5.509], [1.901, 1.433, 5.997], [4.692, 8.739, 5.375], [4.074, 4.763, 15.119], [2.369, 4.428, 5.989], [1.167, 1.428, 12.107], [0.579, 6.617, 7.433], [1.017, 6.535, 11.632], [5.569, 5.343, 11.596], [9.398, 4.539, 7.21], [5.057, 4.369, 8.06], [8.849, 8.543, 6.055], [2.846, 0.21, 5.483], [1.021, 9.175, 11.958], [0.757, 1.27, 8.747], [10.086, 7.746, 5.334], [2.122, 8.178, 5.854], [9.423, 0.252, 11.784], [9.111, 5.642, 11.795], [7.41, 8.107, 5.422], [7.438, 3.297, 8.435], [5.372, 2.588, 9.982], [5.612, 6.641, 6.669], [4.973, 7.841, 9.409], [2.572, 7.987, 10.219], [5.364, 5.053, 6.629], [0.629, 3.981, 11.84], [4.517, 2.675, 11.359], [6.166, 9.104, 7.493], [8.04, 3.655, 6.958], [2.996, 3.075, 11.004], [0.053, 5.162, 9.547], [8.905, 8.2, 9.226], [9.86, 1.13, 7.942], [0.475, 0.083, 11.42], [4.498, 1.167, 11.937], [0.792, 2.571, 9.7], [2.357, 2.89, 5.436], [8.282, 9.572, 9.82], [8.02, 6.8, 11.527], [6.804, 4.389, 6.148], [1.443, 2.793, 11.163], [1.598, 4.3, 7.445], [4.511, 8.954, 11.745], [5.981, 8.136, 6.185], [6.755, 10.423, 11.75], [1.528, 5.65, 5.234], [5.216, 10.356, 11.301], [9.491, 1.085, 6.355], [6.075, 3.775, 9.16], [8.904, 10.156, 5.903], [3.611, 9.394, 7.681], [0.962, 7.053, 5.916], [4.251, 6.27, 11.398], [10.428, 8.054, 9.788], [8.019, 7.007, 9.896], [0.9, 0.09, 9.844], [6.324, 4.966, 10.21], [8.177, 9.766, 11.45], [4.071, 7.735, 10.751], [8.875, 8.168, 7.629], [4.966, 9.235, 8.572], [0.256, 5.11, 7.948], [6.678, 6.293, 12.291], [0.057, 5.328, 11.17], [3.306, 9.262, 6.081], [1.114, 7.949, 10.88], [5.096, 10.412, 9.663], [8.444, 2.309, 6.135], [3.491, 5.272, 23.785], [3.671, 1.482, 19.942], [3.487, 0.023, 23.788], [8.94, 1.108, 17.933], [6.989, 7.712, 23.843], [10.411, 1.349, 19.994], [5.236, 0.062, 21.833], [3.246, 2.601, 16.301], [10.49, 3.901, 22.313], [5.239, 1.316, 23.417], [1.74, 6.564, 23.415], [10.335, 2.588, 18.412], [8.738, 6.565, 23.415], [3.288, -0.457, 16.814], [1.905, 5.57, 19.641], [10.695, -1.085, 19.878], [8.738, 0.065, 21.832], [1.739, 1.314, 23.416], [1.835, 0.542, 19.858], [3.49, 7.713, 23.847], [10.402, 6.658, 19.588], [1.741, 2.786, 22.027], [1.735, 0.064, 21.831], [3.49, 2.464, 23.845], [10.488, 5.269, 23.785], [8.736, 5.315, 21.83], [5.137, 1.661, 17.839], [4.665, 0.834, 15.992], [6.987, 5.271, 23.785], [10.489, 2.46, 23.838], [3.22, 6.803, 20.29], [3.492, 9.151, 22.318], [10.518, 8.177, 18.221], [6.989, 0.022, 23.788], [6.989, 3.901, 22.314], [7.858, 2.881, 15.821], [8.513, 3.561, 18.501], [9.051, 5.196, 19.665], [5.345, 0.268, 19.755], [8.739, 8.038, 22.027], [6.989, 9.151, 22.317], [10.49, 7.709, 23.838], [6.99, 2.463, 23.842], [8.705, -0.036, 19.665], [5.237, 5.312, 21.828], [7.037, 1.378, 19.591], [5.444, -1.212, 18.355], [2.566, 3.098, 13.95], [5.653, 4.174, 18.218], [5.239, 2.786, 22.028], [5.239, 6.563, 23.415], [8.55, 8.794, 18.325], [3.368, -0.996, 20.01], [8.74, 1.316, 23.416], [6.688, 7.939, 17.578], [7.216, 2.203, 17.726], [5.239, 8.036, 22.028], [11.345, -0.881, 16.94], [3.589, 3.08, 18.481], [3.824, 7.887, 18.824], [10.491, 9.151, 22.315], [1.743, 8.037, 22.029], [3.49, 3.901, 22.315], [8.739, 2.787, 22.026], [6.998, -1.025, 20.301], [2.87, 4.908, 17.911], [3.199, 4.027, 20.188], [2.0, 7.385, 18.09], [1.792, 2.028, 18.378], [10.489, 0.019, 23.788], [1.738, 5.312, 21.831], [10.604, 4.031, 20.115], [7.028, 4.748, 20.181], [9.363, 4.779, 15.502], [1.925, 0.134, 14.856], [4.896, 2.38, 14.646], [7.002, -0.476, 15.146], [10.484, 5.524, 16.37], [3.072, 6.292, 16.212], [9.611, 2.783, 13.91], [6.3, 5.341, 18.966], [9.239, 3.197, 15.327], [5.545, 6.616, 19.281], [7.517, 5.989, 18.152], [1.235, 5.487, 15.541], [10.609, 4.772, 17.715], [2.318, 8.194, 15.381], [4.784, 7.248, 16.983], [10.404, 2.559, 16.18], [5.532, -0.398, 14.606], [5.124, 3.913, 12.241], [8.124, -0.076, 14.292], [2.052, -0.948, 15.975], [0.961, 1.852, 14.314], [9.926, 6.905, 16.661], [6.725, 0.52, 16.397], [7.154, 8.613, 15.798], [3.699, 3.312, 14.967]]}, "run_times": ["melt and quench of 2 cells with the learned potential PET-MAD, 64 runs (170 atoms): 2,141 to 4,055 s each on 4 vCPUs (AMD EPYC, Intel Xeon).", "r²SCAN relaxation, 128 runs (170 atoms): 120 to 1,456 s each on 16 vCPUs (AMD EPYC, Intel Xeon).", "HSE06 single point, 4 runs (170 atoms): 403 to 1,291 s each on 16 vCPUs (AMD EPYC, Intel Xeon)."]}